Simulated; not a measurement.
{"formula": "C9H10N2S2", "space_group": "P-1", "property": "electric field gradients and quadrupole couplings", "method": {"name": "r²SCAN+rVV10", "program": "dft", "known_error": "In our tests on 74 crystals, 83 quadrupole couplings of various elements lay typically 10% from the measured ones, and within 25% four times in five, though small ones can be far off."}, "notes": ["The gradients are for atoms at rest. Vzz is the tensor's principal value of largest size. A coupling is the size of eQVzz/h, for the isotope's tabulated quadrupole moment Q (Stone, IAEA, INDC(NDS)-0833, 2021). A site's number counts its element's sites in the structure's order.", "Our tests had no ²H, and no ¹⁴N in a molecule. Where water or a CH₃, NH₃ or NH₄ group turns, a measured coupling is an average, and can be far smaller.", "The remaining notes are on the crystal's structure and ground state.", "In a crystal of molecules, the gap in r²SCAN+rVV10 was typically 35 to 45% narrower than by G₀W₀ in our tests."], "caution": "Some of these results are doubtful; see the notes after them.", "values": {"sites": {"C1": {"Vzz_1e21_V_per_m2": 3.05, "asymmetry": 0.13}, "C2": {"Vzz_1e21_V_per_m2": 3.16, "asymmetry": 0.09}, "C3": {"Vzz_1e21_V_per_m2": 2.63, "asymmetry": 0.42}, "C4": {"Vzz_1e21_V_per_m2": 2.6, "asymmetry": 0.41}, "C5": {"Vzz_1e21_V_per_m2": 3.17, "asymmetry": 0.07}, "C6": {"Vzz_1e21_V_per_m2": 2.18, "asymmetry": 0.61}, "C7": {"Vzz_1e21_V_per_m2": 2.93, "asymmetry": 0.19}, "C8": {"Vzz_1e21_V_per_m2": 2.98, "asymmetry": 0.11}, "C9": {"Vzz_1e21_V_per_m2": 2.76, "asymmetry": 0.14}, "H1": {"Vzz_1e21_V_per_m2": 2.79, "asymmetry": 0.22, "isotope": "2H", "quadrupole_coupling_size_MHz": 0.193, "highest_NQR_line_MHz": 0.155}, "H2": {"Vzz_1e21_V_per_m2": 2.87, "asymmetry": 0.05, "isotope": "2H", "quadrupole_coupling_size_MHz": 0.198, "highest_NQR_line_MHz": 0.151}, "H3": {"Vzz_1e21_V_per_m2": 2.89, "asymmetry": 0.04, "isotope": "2H", "quadrupole_coupling_size_MHz": 0.2, "highest_NQR_line_MHz": 0.152}, "H4": {"Vzz_1e21_V_per_m2": 2.66, "asymmetry": 0.11, "isotope": "2H", "quadrupole_coupling_size_MHz": 0.184, "highest_NQR_line_MHz": 0.143}, "H5": {"Vzz_1e21_V_per_m2": 2.89, "asymmetry": 0.05, "isotope": "2H", "quadrupole_coupling_size_MHz": 0.2, "highest_NQR_line_MHz": 0.153}, "H6": {"Vzz_1e21_V_per_m2": 2.78, "asymmetry": 0.04, "isotope": "2H", "quadrupole_coupling_size_MHz": 0.192, "highest_NQR_line_MHz": 0.146}, "H7": {"Vzz_1e21_V_per_m2": 2.77, "asymmetry": 0.04, "isotope": "2H", "quadrupole_coupling_size_MHz": 0.192, "highest_NQR_line_MHz": 0.146}, "H8": {"Vzz_1e21_V_per_m2": 2.84, "asymmetry": 0.07, "isotope": "2H", "quadrupole_coupling_size_MHz": 0.196, "highest_NQR_line_MHz": 0.15}, "H9": {"Vzz_1e21_V_per_m2": 2.79, "asymmetry": 0.04, "isotope": "2H", "quadrupole_coupling_size_MHz": 0.192, "highest_NQR_line_MHz": 0.146}, "H10": {"Vzz_1e21_V_per_m2": 2.88, "asymmetry": 0.05, "isotope": "2H", "quadrupole_coupling_size_MHz": 0.199, "highest_NQR_line_MHz": 0.152}, "N1": {"Vzz_1e21_V_per_m2": -10.3, "asymmetry": 0.43, "Vzz_axis": "at 41° to its shortest bond (to C)", "isotope": "14N", "quadrupole_coupling_size_MHz": 5.1, "highest_NQR_line_MHz": 4.37}, "N2": {"Vzz_1e21_V_per_m2": -8.04, "asymmetry": 0.61, "Vzz_axis": "at 89° to the line to its nearest atom, an H", "isotope": "14N", "quadrupole_coupling_size_MHz": 3.98, "highest_NQR_line_MHz": 3.59}, "S1": {"Vzz_1e21_V_per_m2": 19.2, "asymmetry": 0.77, "isotope": "33S", "quadrupole_coupling_size_MHz": 32.3, "highest_NQR_line_MHz": 17.7}, "S2": {"Vzz_1e21_V_per_m2": -20.2, "asymmetry": 0.9, "isotope": "33S", "quadrupole_coupling_size_MHz": 33.9, "highest_NQR_line_MHz": 19.1}}}, "structure": {"cell": {"a": 5.827, "b": 9.235, "c": 9.858, "alpha": 71.23, "beta": 78.11, "gamma": 78.63}, "sites": [["C", "2i", 0.0091, 0.1656, 0.1173], ["C", "2i", 0.033, 0.6937, 0.9863], ["C", "2i", 0.1031, 0.0953, 0.7463], ["C", "2i", 0.1433, 0.9448, 0.8504], ["C", "2i", 0.2282, 0.6599, 0.0585], ["C", "2i", 0.2248, 0.6814, 0.5251], ["C", "2i", 0.3388, 0.9102, 0.9229], ["C", "2i", 0.3812, 0.7686, 0.0264], ["C", "2i", 0.4297, 0.2758, 0.3467], ["H", "2i", 0.0192, 0.3543, 0.58], ["H", "2i", 0.0881, 0.3901, -0.0129], ["H", "2i", 0.1609, 0.1386, 0.173], ["H", "2i", 0.2206, 0.1783, 0.7361], ["H", "2i", 0.2587, 0.5501, 0.1405], ["H", "2i", 0.3149, 0.1935, 0.3516], ["H", "2i", 0.3236, 0.3783, 0.3707], ["H", "2i", 0.4576, 0.9956, 0.8962], ["H", "2i", 0.4621, 0.6929, 0.7596], ["H", "2i", 0.5318, 0.7427, 0.0833], ["N", "2i", 0.0618, 0.8698, 0.3325], ["N", "2i", 0.0802, 0.7246, 0.4246], ["S", "2i", 0.2337, 0.507, 0.6467], ["S", "2i", 0.3884, 0.8248, 0.5155]], "relaxed_in": "r²SCAN+rVV10", "starting_structure": "a measured one from the Crystallography Open Database"}, "ground_state": {"method": "r²SCAN+rVV10", "program": "dft", "energy_above_hull_meV_per_atom": 227, "magnetic_order": "none"}, "notes_on_the_results": {"notes": ["By Löwdin's projections, N1's p orbital along the axis of Vzz holds 1.57 electrons, and the two across it 1.10 each on average; N2's p orbital along the axis of Vzz holds 1.54 electrons, and the two across it 1.17 each on average. These counts move charge from anions to cations, so they compare only between sites with like neighbours, and to about 0.03 electron. In our tests such counts followed large changes of a gradient, but not always those of about 10%.", "Where the asymmetry is near 1, Vzz's sign and axis say little.", "The remaining notes are on the crystal's structure and ground state.", "Its volume ends 7% smaller than in the measured structure from which it began. The calculation leaves out thermal and zero-point expansion."]}, "run_times": {"this_property": ["r²SCAN+rVV10 single point with electric field gradients (46 atoms, 80 k-points): 33 s on 16 vCPUs (Intel Xeon).", "r²SCAN+rVV10 single point (46 atoms, 80 k-points): 15 s on 16 vCPUs (AMD EPYC).", "Together these used 13 vCPU-minutes."]}}